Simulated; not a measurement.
{"formula": "CaBi2", "space_group": "I4_1/amd", "property": "orbital make-up of the electronic states", "method": {"name": "r²SCAN+rVV10, with Löwdin's projections of the states", "program": "our DFT code", "known_error": "In our tests on 61 crystals, our DFT code and VASP agreed within 0.05 eV on a centre and 1 point on a share nine times in ten, but another choice of orbitals often changes a share by 10 to 60% of itself, and typically moves a centre by 0.1 eV, or by 0.3 for an early metal's d and 0.7 for a metal's p."}, "notes": ["Our DFT code projects the states on free atoms' orbitals, made orthogonal by Löwdin's method, and our own script averages over energy, so counts and shares are approximate.", "A shell's centre is the mean energy of the middle 80% of its filled states, over all its element's atoms, and its marks are the means around their 10% and 90% points. Its count includes its share of the bonds, so a formally empty shell has one too.", "Energies are from the Fermi level, and states are counted down to −17 eV. A shell may have gaps between its marks, so its centre is a mean and needn't be a level. Weight in a distant band can pull a mark far out, and the centre too.", "Densities of states are of both spins, and are converged to about 5%, except beside narrow peaks and in dips. Those at the Fermi level are averaged over about 0.1 eV, so beside a steep edge they take in its tail.", "The rest of the states lies in shells that aren't named, such as most elements' outer s, or in no orbital, as between the atoms. Most metals' empty p shells aren't projected on, so their neighbours' counts and shares take in part of that weight.", "The empty d shell of Ca is projected on for the shares, and not for the counts.", "The d shell of Ca is wide enough to take in part of the neighbours' states, so its weight at the Fermi level can be too high.", "These states are calculated without spin–orbit coupling, which would split Bi 6p."], "structure": {"origin_choice": 2, "cell": {"a": 4.62, "c": 34.359}, "sites": [["Ca", "8e", 0, 0.25, 0.3], ["Bi", "8e", 0, 0.25, 0.121], ["Bi", "8e", 0, 0.25, 0.7818]], "relaxed_in": "r²SCAN+rVV10", "starting_structure": "a guess, made by putting other elements into another crystal's structure, and relaxing or resizing it with learned potentials"}, "values": {"filled_shells": {"Bi 6s": {"electrons_per_atom": 1.9, "centre_eV": -10.93, "lower_mark_eV": -12.4, "upper_mark_eV": -7.1}, "Bi 6p": {"electrons_per_atom": 3.7, "centre_eV": -2.56, "lower_mark_eV": -5.3, "upper_mark_eV": -0.7}}, "states_at_the_fermi_level_per_eV_per_atom": 0.29, "mean_states_per_eV_per_atom_in_ranges_from_the_fermi_level": {"−1.5 to 0 eV": 0.5, "−0.3 to 0 eV": 0.25, "0 to 0.3 eV": 0.32, "0 to 1.5 eV": 0.46}, "shares_at_the_fermi_level_percent": {"Bi 6p": 75, "Ca 3d": 15, "Bi 6s": 6, "the rest": 4}, "states_at_the_fermi_level_per_eV_per_atom_of_its_element": {"Ca 3d": 0.13, "Bi 6s": 0.025, "Bi 6p": 0.33}}, "ground_state": {"method": "r²SCAN+rVV10", "program": "our DFT code", "energy_above_hull_meV_per_atom": 12, "magnetic_order": "none"}, "notes_on_the_results": {"notes": ["Within 1.5 eV of the Fermi level the density of states, per eV and atom and averaged over about 0.1 eV, is highest (0.73) at +1.05 eV. Within 1.5 eV of the Fermi level it is lowest (0.24) at −0.10 eV.", "The remaining notes are on the crystal's structure and ground state.", "The crystal lies 12 meV per atom above another structure of this formula, a measured one (COD 7226121) in space group Cmcm."]}, "run_times": {"this_property": ["Our DFT code, r²SCAN+rVV10 single point with density of states, 2 runs (12 atoms, 8×8×8 k-mesh, 14×14×14 k-mesh for the density of states): 53 to 84 s each on 16 vCPUs.", "Of these, the runs added for the analysis of the shells (methods run: r²SCAN+rVV10) used 14 vCPU-minutes.", "Of these, the runs added for the analysis of the Fermi level (methods run: r²SCAN+rVV10) used 22 vCPU-minutes.", "A calculation may also rest on runs that weren't added for it."]}}